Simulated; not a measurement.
{"formula": "Ag2MgSnSe4", "space_group": "I-4", "property": "point defect", "of": {"defect": "Se vacancy"}, "method": {"name": "r²SCAN+rVV10 supercell at one k-point, searched from several starting structures in PBEsol, corrected for its size, and set against HSE06's band edges", "program": "VASP 6.6.1, with our DFT code for the band edges and the permittivity, and pydefect 0.10.1 for the correction", "known_error": "Seven anion vacancies' levels were 0.6 eV from measured ones on average; formation energies were 0.5 eV off for Schottky and Frenkel pairs, nearly all in halides, and a like calculation of neutral oxygen vacancies was 0.8 eV off."}, "notes": ["The remaining notes are on the crystal's structure and ground state.", "r²SCAN+rVV10 puts Cu's and Ag's filled d levels too high, so such a compound's gap is typically 0.6 to 1.1 eV too narrow, and can close."], "caution": "Some of these results are doubtful; see the notes after them.", "values": {"host_band_gap_eV": 1.3, "stable_charges": [2, 1, 0], "further_charges_may_be_stable": true, "transition_levels": [{"charges": "+2/+1", "above_valence_band_eV": 0.24, "below_conduction_band_eV": 1.06}, {"charges": "+1/0", "above_valence_band_eV": 0.26, "below_conduction_band_eV": 1.05}], "formation_energy_with_fermi_level_at_valence_band_top_eV": {"+2": 1.37, "+1": 1.61, "0": 1.87}, "formation_energy_with_fermi_level_in_mid_gap_eV": 1.87, "growth_for_these_energies": {"favours_the_defect": "most", "chemical_potentials_from_elements_at_0_K_eV": {"Se": -0.19}, "in_equilibrium_with": ["the phases into which the crystal would decompose, in its place", "solid SnSe₂ from the Materials Project", "solid Ag₈SnSe₆ from the Materials Project", "solid AgSnSe₂ from the Materials Project"]}, "opposite_growth": {"chemical_potentials_from_elements_at_0_K_eV": {"Se": -0.07}, "in_equilibrium_with": ["the phases into which the crystal would decompose, in its place", "solid MgSe from the Materials Project", "solid MgSe₂ from the Materials Project"], "adds_to_formation_energy_eV": 0.12}, "unpaired_electrons": {"+2": 0, "+1": 1, "0": 0}, "capture_of_a_carrier": {"charge_before": 1, "captures": "electron", "zero_phonon_line_eV": 1.05, "relaxation_energy_eV": 0.4, "mean_phonon_energy_meV": 17, "huang_rhys_factor": 23.7, "classical_barrier_to_nonradiative_capture_eV": 0.25, "emission_peak_if_radiative_eV": 0.64, "emission_width_at_300_K_eV": 0.35}}, "structure": {"cell": {"a": 6.075, "c": 11.688}, "sites": [["Ag", "2a", 0, 0, 0], ["Ag", "2c", 0, 0.5, 0.25], ["Mg", "2b", 0, 0, 0.5], ["Sn", "2d", 0, 0.5, 0.75], ["Se", "8g", 0.2378, 0.2527, 0.6245]], "relaxed_in": "r²SCAN+rVV10", "starting_structure": "a calculated one from the Alexandria database"}, "ground_state": {"method": "r²SCAN+rVV10", "program": "our DFT code", "energy_above_hull_meV_per_atom": 19, "magnetic_order": "none"}, "notes_on_the_results": {"notes": ["Charges from +2 to 0 were calculated, in a supercell of 48 atoms whose images lie 11.2 Å apart. There, at one mean-value k-point, away from Γ, VASP relaxed seven defect structures with PBEsol, and then, with r²SCAN+rVV10, the best at each charge that the defect held. A relaxation stops, often at its first step in the second functional, once it is predicted to gain under 4 meV more in the first or 8 meV in the second, and that gain is counted. One that runs out of steps may have up to 50 meV left. The size correction (after Kumagai and Oba) uses a static permittivity taken as 9.8. In our DFT code's perturbation theory with r²SCAN a polar vibration is too near zero in frequency to fix the permittivity, and that vibration is taken as real and very soft.", "Aligned by the mean electrostatic potential, HSE06's valence-band top lies 0.37 eV below r²SCAN+rVV10's, and its conduction-band bottom 0.22 eV above r²SCAN+rVV10's, whose gap is 0.71 eV with the supercell's settings. These values leave out spin–orbit coupling, which narrows the ground state's gap by 0.03 eV. Unless it is said below, a deep level stays put while those edges move, so its depth changes by that edge's shift.", "At a charge of +2, one Sn atom nearby moves 1.1 Å away from the site, and then has 3 Se at 2.51 Å and 1 Ag at 2.94 Å. At a charge of +1, with one unpaired electron and 61% of the atoms' spin on one Sn and three Se, its nearest Sn (at first 2.55 Å away) moves about 0.25 Å inwards, its nearest Mg (at first 2.56 Å away) moves about 0.7 Å outwards, and its 2 nearest Ag (at first 2.63 to 2.65 Å away) move about 0.65 Å outwards. At a charge of 0, its nearest Sn (at first 2.55 Å away) moves about 0.65 Å inwards, its nearest Mg (at first 2.56 Å away) moves about 0.25 Å outwards, and its 2 nearest Ag (at first 2.63 to 2.65 Å away) move about 0.6 Å outwards.", "These energies put the crystal 19 meV per atom above its competing phases of other formulas, which is within the functional's error, so it is taken as level with them, which narrows the chemical potentials' range or fixes them.", "At a charge of +1 the defect can capture an electron from the conduction-band bottom, which frees 1.05 eV. The atoms then move, by 7.0 amu^½ Å in mass-weighted distance, and give 0.40 eV to phonons, so the emission peaks at 0.64 eV. Of that relaxation, 0.05 eV is the correction for the cell's size, mostly for the ions' polarisation beyond it. The motion and its forces are only those within the cell. By the forces that set off that motion, the phonons' mean energy is 17 meV, and so the Huang–Rhys factor is 24. That makes the band 0.20 eV wide at half its height in the cold, and 0.35 eV at 300 K. The two states' parabolas cross 0.25 eV up, which is the classical barrier to capture without light. Any error in HSE06's gap passes into these energies. Stiff modes rule the phonons' mean energy, so the Huang–Rhys factor is a lower bound. In our tests in GaN, this method's emission peaks were 0.15 to 0.9 eV too low.", "No run was made at a negative charge, since the search stops where PBEsol shows no level of the defect's own for more electrons, so such a state isn't ruled out. That near the valence-band top, and at so high a charge, (+2/+1) may not lie in the gap at all, given the error of the correction for the cell's size.", "The level (+2/+1) lies inside r²SCAN's own valence band, and would leave the gap if it moved with that edge to HSE06's. The level (+1/0) lies inside r²SCAN's own valence band, and would leave the gap if it moved with that edge to HSE06's. The charge +1 is stable by only 0.01 eV, which is within this method's error, so it may not be stable at all. Only the nearest neighbours are listed, so longer bonds may be left out."]}, "run_times": {"this_property": ["Our DFT code, r²SCAN single point, 2 runs (8 atoms): 9 s (4×4×4 k-mesh) and 19 s (200 k-points) on 4 vCPUs (AMD EPYC).", "Our DFT code, r²SCAN single point with band energies, 2 runs (8 atoms, 5×5×5 k-mesh): 14 s (bands at 3 k-points) and 29 s (bands at 97 k-points) on 4 vCPUs (AMD EPYC).", "Our DFT code, HSE06 single point (8 atoms, 75 k-points): 37 s on 16 vCPUs (Intel Xeon).", "Our DFT code, r²SCAN single point with band energies (8 atoms, 5×5×5 k-mesh, bands at 4 k-points): 18 s on 4 vCPUs (Intel Xeon).", "Our DFT code, r²SCAN DFPT Γ-point phonons, permittivity and Born charges with their ground state (8 atoms, 200 k-points, further k-points of its own for the field's response): 1.7 min on 16 vCPUs (Intel Xeon).", "pydefect, finite-size charge corrections, 7 runs: 2 s each on 4 vCPUs (AMD EPYC), summing to 14 s.", "Its runs, timed or not, include those on the perfect crystal, and any on an element, but not those behind its hull of competing phases."]}}